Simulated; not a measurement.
{"formula": "Sr2Zn2O2TeS", "space_group": "P3m1", "property": "infrared spectrum", "method": {"name": "r²SCAN, from the harmonic vibrations at Γ and the Born charges", "program": "dft", "known_error": "In our tests of r²SCAN on 200 measured infrared and Raman lines of 41 crystals, half of the frequencies were within 1.6% and nine in ten within 7%, soft ones worst, but no intensity was compared with a measurement."}, "notes": ["By symmetry, the optical modes are 7A1 + 7E, seen in both Raman and infrared spectra.", "Only a few kinds of bond are examined in naming a mode's motion, so it may also stretch others.", "The lines are at their harmonic, transverse frequencies. Stability away from Γ wasn't calculated. Intensities are areas, averaged over directions and for a mole of the formula as it's written. A relative one has the largest as 100. Brackets give the direction of the field that is absorbed. Only the main shares of the kinetic energy are given.", "The values leave out spin–orbit coupling.", "The remaining notes are on the crystal's structure and ground state.", "The gap of an oxide of Zn, Cd, In or tetravalent Sn in r²SCAN is often half the real one.", "With spin–orbit coupling a gap in r²SCAN is usually too narrow, so it needn't be nearer the real one than the gap without."], "caution": "Some of these results are doubtful; see the notes after them.", "values": {"infrared_active_lines": 14, "strongest_line_cm-1": 533, "its_intensity_km_per_mol": 958, "total_intensity_km_per_mol": 3479, "highest_polar_longitudinal_frequency_cm-1": 601, "lines": [{"frequency_cm-1": 52, "symmetry": "E (⊥ c)", "relative_intensity": 0, "raman_active": true, "kinetic_energy": "Zn 34%, Sr 30%, Te 23%"}, {"frequency_cm-1": 74, "symmetry": "E (⊥ c)", "relative_intensity": 0, "raman_active": true, "kinetic_energy": "Sr 68%, Te 16%"}, {"frequency_cm-1": 91, "symmetry": "A1 (∥ c)", "relative_intensity": 2, "raman_active": true, "kinetic_energy": "Zn 36%, Te 28%, Sr 25%"}, {"frequency_cm-1": 96, "symmetry": "E (⊥ c)", "relative_intensity": 0, "raman_active": true, "kinetic_energy": "Zn 44%, Sr 44%"}, {"frequency_cm-1": 122, "symmetry": "A1 (∥ c)", "relative_intensity": 7, "raman_active": true, "kinetic_energy": "Sr 66%, Te 29%"}, {"frequency_cm-1": 152, "symmetry": "A1 (∥ c)", "relative_intensity": 17, "raman_active": true, "kinetic_energy": "Sr 51%, S 24%, Zn 21%"}, {"frequency_cm-1": 166, "symmetry": "E (⊥ c)", "relative_intensity": 22, "raman_active": true, "kinetic_energy": "Zn 68%, Te 32%", "motion": "stretches Zn–Te"}, {"frequency_cm-1": 182, "symmetry": "E (⊥ c)", "relative_intensity": 73, "raman_active": true, "kinetic_energy": "S 78%, Zn 20%", "motion": "stretches Zn–S"}, {"frequency_cm-1": 197, "symmetry": "A1 (∥ c)", "relative_intensity": 0, "raman_active": true, "kinetic_energy": "Zn 60%, Te 16%, Sr 16%", "motion": "shifts ZnO groups"}, {"frequency_cm-1": 238, "symmetry": "A1 (∥ c)", "relative_intensity": 7, "raman_active": true, "kinetic_energy": "S 64%, Zn 28%"}, {"frequency_cm-1": 321, "symmetry": "E (⊥ c)", "relative_intensity": 99, "raman_active": true, "kinetic_energy": "O 89%", "motion": "turns ZnO groups"}, {"frequency_cm-1": 324, "symmetry": "E (⊥ c)", "relative_intensity": 35, "raman_active": true, "kinetic_energy": "O 89%", "motion": "turns ZnO groups"}, {"frequency_cm-1": 533, "symmetry": "A1 (∥ c)", "relative_intensity": 100, "raman_active": true, "kinetic_energy": "O 86%", "motion": "stretches Zn–O"}, {"frequency_cm-1": 598, "symmetry": "A1 (∥ c)", "relative_intensity": 0, "raman_active": true, "kinetic_energy": "O 87%", "motion": "stretches Zn–O"}]}, "structure": {"cell": {"a": 4.063, "c": 11.906}, "sites": [["Sr", "1a", 0, 0, 0], ["Sr", "1b", "1/3", "2/3", 0.4688], ["Zn", "1c", "2/3", "1/3", 0.2556], ["Zn", "1c", "2/3", "1/3", 0.7865], ["O", "1c", "2/3", "1/3", 0.4139], ["O", "1c", "2/3", "1/3", 0.9453], ["Te", "1a", 0, 0, 0.6895], ["S", "1b", "1/3", "2/3", 0.1912]], "relaxed_in": "r²SCAN", "starting_structure": "a calculated one from the Open Quantum Materials Database"}, "ground_state": {"method": "r²SCAN", "program": "dft", "energy_above_hull_meV_per_atom": 26, "magnetic_order": "none"}, "notes_on_the_results": {"notes": ["The second strongest line, at 321 cm⁻¹, is 99% as strong as the strongest, so a small error could make them change places.", "The Born charges, as means over directions and each element's atoms, are 2.51 for Sr, 2.00 for Zn, −2.40 for O, −1.96 for Te and −2.25 for S. A line's dipole needn't follow from the mean Born charges, since their principal values run from 1.54 to 2.25 for Zn, from −2.25 to −1.38 for Te and from −2.53 to −1.71 for S."]}, "run_times": {"this_property": ["r²SCAN DFPT Γ-point phonons, permittivity and Born charges with their ground state (8 atoms, 144 k-points, 576-point k-mesh for the density and further k-points of its own for the field's response): 48 s on 16 vCPUs (AMD EPYC)."]}}